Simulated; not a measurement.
{"film": "TiSi2", "face": "C54-TiSi₂(131)", "precursor": "Ti(CH3)2Cp2", "co_reactants": ["Si3H8"], "abbreviations": {"CpH": "cyclopentadiene, C5H6", "Cp": "cyclopentadienyl, C5H5"}, "about": "A calculated cycle of thermal atomic layer deposition (ALD), in growth on one face of the film itself, so it says nothing of nucleation on another material. Its values are calculated, and use a measurement only where they say so. The precursor and the process may never have been tried, and volatility wasn't calculated. * marks an adsorbed species, (g) a gas and (s) a solid. Formulas show which atoms are joined, and no multiple bonds.", "caveat": "In rev-vdW-DF2's tests of this slab with Cl, CO and an adatom, a finer k-mesh than the energies' moved an energy of adsorption by up to 0.01 eV (0.8%), a wider cell (where the site was the same) by 0.008 eV (0.5%), and more held layers by 0.01 eV (0.7%), where the percentages are of those energies' mean size. By rev-vdW-DF2's static energies this ending would take up more Si even at the film's Si-poor limit, so a lone fragment here binds to a face that would probably be partly covered. The film is taken to be this form of the crystal, though it may grow in another, or be amorphous.", "series": ["Thermal ALD on C54-TiSi₂(131) with Si3H8, in which the metal's precursor changes", "Thermal ALD on C54-TiSi₂(131) from Ti(CH3)2Cp2, in which the co-reactant changes", "Thermal ALD from Ti(CH3)2Cp2 and Si3H8, in which the film or its face changes"], "conditions": "Ti(CH3)2Cp2 at 10 Pa for 2 s, then Si3H8 at 100 Pa for 10 s, each followed by 5 s in vacuum.", "method": {"slab": "The slab was cut from the crystal at rev-vdW-DF2's lattice (a = 4.805, b = 8.267, c = 8.541 Å), and is 7.5 Å thick, with its lowest 50% of atoms held and Si and Ti outermost. In rev-vdW-DF2 its surface energy is 10% above that of the lowest face that was tried, (111), at chemical potentials midway between those of the film's equilibria with its two neighbouring solids.", "dft": "Plane-wave PAW DFT in our DFT code. Each adsorbed fragment and each step was calculated alone on a slab about 11 to 14 Å wide. Learned potentials proposed poses and paths, and rev-vdW-DF2 gave the structures and the adsorbates' harmonic vibrations. r²SCAN+rVV10, optB88-vdW and RPBE are single points on those. optB88-vdW is close kin to rev-vdW-DF2, so their agreement shows little. RPBE has no dispersion, and can leave a molecule unbound on those structures, which acts as a false barrier to its landing, so its kinetics means little for bulky precursors.", "network": "The steps were listed by rule: the loss of each ligand, the scissions of small fragments, chosen transfers of H and of ligands, and the ways to volatile products. A step outside that list may be faster. A metal complex or silane that any of our cycles doses is taken only in the pose in which it lands, even where a step makes it on the face. Some have a form that is lower by 0.2 to about 2 eV, so such a step can be far too slow. A larger ligand breaks down only by the one or two routes that a rough search with the learned potential PET-MAD found easiest, and takes H in one order. That choice matters: for one Ru precursor, adding other cycles' carbon fragments cut the growth 7 to 600 times, and the precursor's own deposition thousands of times.", "rates": "Harmonic transition-state theory, on the adsorbates' own modes less a saddle's lowest, with those under 50 cm⁻¹ raised to that, and ideal gases with their full entropy. There's no tunnelling, and equivalent paths count once. Diffusion and a molecule's landing in its adsorbed state are assumed to have no barrier. An atom joins or leaves a solid, with no barrier, as a bare adatom. On a flat face a lone one usually lies well above the solid, so the last ligand may leave more easily at a real step or island. A metal atom can also do so with one of the face's O, as at a kink, and in a further run with one halogen. Either can give etching, which may or may not be real. Where DFT's layers of a compound film's own elements, or of Al or Zn, gather into islands, atoms also pass straight between those and the solids, which can speed etching as well as growth, though a step's values are a lone adatom's. Other atoms first have to leave theirs.", "simulation": "Our own mean-field rate equations, with 15 sites a nm² and nothing fitted to measurements, ran from the clean face for up to 100 cycles. Residues can go on building up for thousands, so even a growth that isn't marked as still changing may later fall, or stop. By-products never return, one with a metal, Si or B but no C or H leaves no faster than its vapour pressure in that functional allows (where it isn't also a reactant, and the calculated solids and 100 Pa of O2 can make it up; RPBE's is often many powers of ten above the others', and can give false etching), and the face keeps its structure. In a cycle, residues stay on top and block the face, and a solid that their chemical potentials favour is only noted. The precursor was also run by itself, on the steps that all its cycles on this face share, and once more with its metal's carbides, nitrides, oxides and phosphides free to grow and one atomic layer of the film within reach. Any carbon of its own can also become graphite, with no barrier, in a third such run, and in no other. In those three its own O, and its N except on a nitride, are crowded as its other fragments are. No other solid has a surface of its own, so the model can miss the growth of an oxide that ends a real window. The cycles ended sooner only where they repeated exactly, or were very slow to integrate. Any others are marked as still changing if their deposit varied by over 5% plus 0.005 atoms a nm² in the last 30, unless they swing. A swing's mean can depend on the time steps. The metal and each calculated compound of the film's two elements can grow, with no barrier to nucleation or to mixing, though a bare metal atom reaches a compound only through its pure solid, and one atomic layer of the earlier film can react in each cycle, or in the whole of a reactant's run by itself. Many windows rest on that depth. Si or B that nothing takes up stays adsorbed, so its dose limits itself by assumption. Bare foreign adatoms that are under 1e-20 a site name no solid, unless the face also holds islands of them, or bare carbon chains.", "crowding": "A fragment's binding weakens as in DFT's layers of it, or of one with the same two or more atoms other than H, and steeply beyond the densest, which a small cell can make too sharp for a large ligand. Any other, and NH3, is raised by the layer's spreading pressure times its van der Waals footprint, and if it's volatile by at most its binding. Any attraction in DFT's layers is left out, unless single atoms gather into islands. A gas with a calculated vapour pressure counts as volatile above 1e-4 Pa, a sharp switch that can itself start or stop the growth. Only this cycle's own layers lend their curves, so another cycle on this face may crowd the same fragment differently. A molecule that may lie on top of the layer takes almost no room, so one that evaporates slowly can pile up past a layer. A metal complex's saddle is raised as its reactants are, and any other by the mean of its two sides. There are no hydrogen bonds between unlike species, so NH3 and H2O are hindered too much. In 5678 of our rev-vdW-DF2 calculations of a fragment or a saddle in a layer of another, made after this rule was chosen, the mean rise was 0.52 eV, and 0.80 eV by this rule, whose mean error was 0.50 eV (77% of the rises' mean size). 40% of those layers were of O, CO, Cl or F, and 75% on pure metals. A full layer can jam, since a step's products need their whole size in it, which can give a false lack of growth. Growth can be very sensitive to those sizes: making one residue 7% smaller cut one cycle's a hundredfold, and giving fragments that differ only in H their own sizes, in place of one, moved some onsets by over 200 K, in several functionals alike. The model also assumes that H crowds only H, that bare metal atoms crowd only each other, that a co-reactant's own O, N, halogen, Si, B, Al or Zn species crowd only each other (but for O beside a halide or oxide precursor), and that all the rest crowd each other. In DFT's layers those groups do crowd each other. The assumption stands in for a real layer's defects and for reactions on top of it, so the groups' amounts can add up to more than a real face holds. One further run has a single group. Where a layer was calculated in two cells, and its lone fragment binds more strongly in the wider one than in the narrower, that gain is left out, as is any smaller repulsion."}, "checks_against_measurements": ["This model missed our pass mark against published processes (70% of each outcome right, and temperatures within 50 K, better than guessing their median and 75% in order). So did an earlier version, whose cases guided its changes. It ran at its own doses, on flat faces, and is fitted to no case, but wasn't built blind to any. Growth counted, self-limited or not, at any temperature that the paper tried, unless one foreign solid stayed favoured. The figures are rev-vdW-DF2's. Its new cases are too few for a pass. Of 6 processes that grew the metal, it grew it in 3, but all of those are just old cases with one more dose. In 6 that grew an oxide or a nitride, it grew no metal, but nothing else either. For 7 precursors, its temperatures of decomposition were a mean 219 K from the published ones (42% of the absolute temperature; +162 K with its sign), or 120 K (23%; +40 K) if their carbon can become graphite, against 85 K for guessing their median. Many of the published ones are only upper bounds, and one is disputed. On the old cases, which are no test of the changes, it grew the metal in 19 of the 24 that did (RPBE in 4, and rev-vdW-DF2 in 2 if every adsorbate crowds every other), and wrongly in 3 of the 11 that didn't. It was off by 78 K (16%; +58 K) in 18 lowest reported temperatures of growth, against 47 K for guessing, and by 267 K (50%; +255 K) in 8 of decomposition, or 126 K (24%; +37 K) with graphite, against 86 K. Temperatures outside 50 to 650 °C count as those ends, and without graphite 9 of the 15 precursors didn't decompose below 650 °C. Most of the processes that grew the metal burn the ligands of Ru, Rh or Ir, and none confirms the model's growth from a chloride, or of a silicide or an aluminide.", "The model also missed our pass mark on published processes for Co, Cu, Ni, Pt, W and four nitrides, with no silicide or aluminide among them. They were listed beforehand, but the model was then changed after runs on closely related cycles, and a few weren't calculated. In rev-vdW-DF2 it grew the metal in 13 of 15 that did (7 if every adsorbate crowds every other, and 4 in RPBE), though two of those were only a Cu precursor's own decomposition. The count stayed at 13 until more of nitrogen's steps were added, which made it 14, but that came after these results had been seen, so the gain is no test. It grew the metal in just 2 of 12 more that had been set aside as poorer tests. It grew a conducting nitride in 2 of 10 that did, and only from 450 °C. Of 28 that gave an oxide, another nitride or nothing, it wrongly grew the conductor in 11 (4 with that crowding), and nothing in 14. With O₂ or O₃ as the only co-reactant, all 12 processes of Co, Cu, Ni and W really gave oxides, but it gave the metal in 7. It was off by a mean 122 K (23% of the absolute temperature; +89 K with its sign) in 11 lowest reported temperatures of growth, most of all on the nitrides, against 79 K for guessing their median. In 11 temperatures of decomposition, many only bounds and none on Cu or Ni, it was off by 264 K (51%; +264 K), or 135 K (26%; +84 K) with graphite, against 66 K. Those figures count as 650 °C the 2 that didn't grow below that, and the 7 that didn't decompose (1 with graphite).", "Against the tabulated enthalpies of 26 whole reactions of 12 precursors (halides, carbonyls and RuO₄), for each molecule of precursor, the mean absolute error was 1.57 eV (47% of the mean size) in rev-vdW-DF2, 1.59 (47%) in r²SCAN+rVV10, 1.94 (57%) in optB88-vdW and 1.76 (52%) in RPBE. Every one was too far uphill in every method, so the methods' spread doesn't show this error. VASP repeated three of them in all but RPBE, and was a further 0.05 to 0.36 eV uphill (2% to 13% of the error). In rev-vdW-DF2, 93 differences between them of over 0.3 eV (5.1 on average) were 15% off, and 95% had the right sign. So rev-vdW-DF2 missed our pass mark (0.5 eV and 15%). For 3 that burn two precursors' ligands, the mean absolute error was 5.53 eV (8.9% of the mean size) in rev-vdW-DF2, 4.46 (7.1%) in r²SCAN+rVV10, 5.67 (9.1%) in optB88-vdW and 4.88 (7.8%) in RPBE. So rev-vdW-DF2 missed our pass mark (the same).", "Against 15 barriers of small molecules on Ru, Rh, Ir and NiAl, derived from measurements (three are those of functionals that match molecular beams, one of them RPBE), the mean absolute error was 0.41 eV (46% of the mean size) in rev-vdW-DF2, 0.50 (55%) in r²SCAN+rVV10, 0.35 (39%) in optB88-vdW and 0.16 (18%) in RPBE. On average rev-vdW-DF2 put the 7 from the gas 0.56 eV (77%) too low, the 5 splittings on the surface 0.29 eV (31%) too low and the 3 recombinations 0.28 eV (22%) too high. In rev-vdW-DF2, 29 differences between them of over 0.2 eV (0.87 on average) were 58% off, and 86% had the right sign. So rev-vdW-DF2 missed our pass mark (0.2 eV and 25%, with differences under 50% off and 85% right in sign). RPBE met it. Trends between faces are barely tested. No measured case had a halogen, a precursor or a large ligand, or was on Mo or a silicide.", "Against 9 binding energies of H, O and small molecules on Ru, Rh and Ir, derived from measurements, the mean absolute error was 0.33 eV (29% of the mean size) in rev-vdW-DF2, 0.49 (43%) in r²SCAN+rVV10, 0.33 (29%) in optB88-vdW and 0.29 (25%) in RPBE. In rev-vdW-DF2, all of them were too strong. RPBE's error is mostly that of NH₃ and two alkanes, which it binds too weakly or not at all. In rev-vdW-DF2, 7 differences between them of over 0.2 eV (0.61 on average) were 25% off, and 100% had the right sign. So rev-vdW-DF2 missed our pass mark (0.2 eV and 25%, with differences under 50% off and 85% right in sign). Trends between faces are barely tested. No measured case had a halogen, a precursor or a large ligand, or was on Mo or a compound."], "this_network": {"fragments": 78, "steps": {"with a saddle": 106, "with no saddle on their lowest proposed path": 2, "with an estimated top": 6}, "layers": 12}, "how_steps_are_given": "Each functional's list is the reaction energy and the barrier (electronic, in eV), and log10 of the rate constant per second at 200, 300 and 400 °C. All are for the bare face, and count from reactants that lie apart, so crowding changes them. A rate is the constant times each reactant's coverage, and a landing's is for one site at its dose's pressure. The bonds and the prefactor are rev-vdW-DF2's, and the prefactor goes with the electronic barrier at 300 °C. The lists of fastest steps rank only scissions, chosen transfers and desorption, and not additions or most other reverse steps, which may be faster.", "cycle": {"simulation": "rev-vdW-DF2's at 400 °C", "outcome": "no growth of TiSi2, with solid SiC favoured", "route": "A closed route for one unit of film, which doesn't run at any useful rate. It's pieced together from the commonest steps in any of that simulation's cycles, with a preference for taking up a co-reactant and for ordinary by-products.", "net": {"reaction": "Ti(CH3)2Cp2(g) + 2/3 Si3H8(g) → TiSi2(s) + 2 CpH(g) + 1/2 C2H4(g) + 5/3 H2(g) + CH4(g)", "electronic energy, and free energy at 200, 300 and 400 °C with each gas at 1 bar, in eV": {"rev-vdW-DF2": [-0.46, -2.57, -3.0, -3.42], "r²SCAN+rVV10": [-0.07, -2.18, -2.6, -3.02], "optB88-vdW": [0.01, -2.1, -2.53, -2.95], "RPBE": [-0.81, -2.92, -3.35, -3.77]}, "agreement": "The functionals agree on the sign at 300 °C, where they differ by up to 0.82 eV, or 29% of its mean size.", "by_other_methods": {"about": "Enthalpy at 298 K, partly from measurement. The gases and the solid's free atoms are in each method, in Gaussians, with rev-vdW-DF2's vibrations. The atoms condense by their elements' measured enthalpies of sublimation (CRC Handbook, 2000), and a compound forms from its elements in rev-vdW-DF2. It has no spin–orbit coupling, whose lowering of a heavy atom would put deposition further downhill. No rate or simulation uses it. Against the tabulated enthalpies of 12 reductions of gaseous halides and oxides by H₂, the mean absolute error was 0.46 eV (20% of the mean size) in ωB97M-V, 0.55 (23%) in ωB97M(2) and 0.35 (15%) in CCSD(T). So ωB97M-V missed our pass mark (0.5 eV and 15%). On the 26 reactions by which the slabs' methods were checked, the mean absolute error was 0.72 eV (21% of the mean size) in ωB97M-V, 0.85 (25%) in ωB97M(2) and 0.32 (9.4%) in CCSD(T). On the 3 that burn ligands, the mean absolute error was 1.68 eV (2.7% of the mean size) in ωB97M-V, 1.68 (2.7%) in ωB97M(2) and 0.32 (2.1%) in CCSD(T) (on the 1 that gave a value). No scored case had Rh or Ir.", "enthalpy_at_25_°C_eV": {"CCSD(T)": -0.57, "ωB97M-V": -0.99, "ωB97M(2)": -0.57}}}, "doses": [{"dose": "Ti(CH3)2Cp2", "sum": "Ti(CH3)2Cp2(g) + 2 Si* → TiSi2(s) + 2 CpH(g) + CH4(g) + 1/2 C2*", "steps": [{"step": "Ti(CH3)2Cp2(g) → Ti(CH3)2Cp2*", "rev-vdW-DF2": [-1.87, 0.0, 3.7, 3.7, 3.7], "r²SCAN+rVV10": [-1.99, 0.0, 3.7, 3.7, 3.7], "optB88-vdW": [-1.94, 0.0, 3.7, 3.7, 3.7], "RPBE": [-0.45, 0.0, 3.0, 2.3, 1.9]}, {"step": "Ti(CH3)2Cp2* → Ti(CH3)Cp2* + CH3*", "rev-vdW-DF2": [-1.23, 0.45, 9.3, 10.1, 10.6], "r²SCAN+rVV10": [-1.17, 0.33, 10.6, 11.2, 11.6], "optB88-vdW": [-1.11, 0.39, 10.0, 10.7, 11.1], "RPBE": [-0.49, 0.11, 13.0, 13.1, 13.1], "bonds_at_the_saddle": "Ti–C 3.60 Å", "log10_prefactor": 14.1}, {"step": "Ti(CH3)Cp2* → Ti(CH3)(Cp)* + (Cp)*", "rev-vdW-DF2": [-1.5, 0.17, 11.1, 11.5, 11.7], "r²SCAN+rVV10": [-1.54, 0.14, 11.5, 11.7, 11.9], "optB88-vdW": [-1.46, 0.15, 11.3, 11.6, 11.8], "RPBE": [-1.6, 0.08, 12.0, 12.2, 12.3], "bonds_at_the_saddle": "Ti–C 2.86 Å", "log10_prefactor": 12.9}, {"step": "Ti(CH3)(Cp)* → Ti(Cp)* + CH3*", "rev-vdW-DF2": [0.67, 1.04, 2.2, 4.1, 5.5], "r²SCAN+rVV10": [0.58, 1.16, 1.0, 3.1, 4.6], "optB88-vdW": [0.65, 1.04, 2.2, 4.1, 5.4], "RPBE": [0.54, 1.05, 2.1, 4.1, 5.4], "bonds_at_the_saddle": "Ti–C 3.96 Å", "log10_prefactor": 13.3}, {"step": "Ti(Cp)* → Ti* + (Cp)*", "rev-vdW-DF2": [0.65, 1.71, -4.8, -1.7, 0.5], "r²SCAN+rVV10": [0.88, 1.93, -7.2, -3.6, -1.1], "optB88-vdW": [0.68, 1.67, -4.4, -1.3, 0.9], "RPBE": [0.89, 1.84, -6.2, -2.8, -0.4], "bonds_at_the_saddle": "Ti–C 2.79 Å", "log10_prefactor": 13.3}, {"step": "CH3* → CH2* + H*", "rev-vdW-DF2": [0.02, 0.8, 5.5, 6.7, 7.6], "r²SCAN+rVV10": [0.04, 0.84, 5.0, 6.3, 7.3], "optB88-vdW": [0.06, 0.83, 5.1, 6.4, 7.4], "RPBE": [0.19, 0.89, 4.5, 5.9, 6.9], "bonds_at_the_saddle": "C–H 1.67 Å", "log10_prefactor": 13.7}, {"step": "CH2* → CH* + H*", "rev-vdW-DF2": [0.16, 0.8, 5.6, 7.0, 7.9], "r²SCAN+rVV10": [0.13, 0.88, 4.8, 6.2, 7.3], "optB88-vdW": [0.1, 0.83, 5.3, 6.7, 7.6], "RPBE": [0.25, 0.82, 5.4, 6.7, 7.7], "bonds_at_the_saddle": "C–H 1.66 Å", "log10_prefactor": 13.9}, {"step": "CH* → C* + H*", "rev-vdW-DF2": [0.74, 1.53, -1.9, 0.7, 2.6], "r²SCAN+rVV10": [0.84, 1.72, -4.0, -1.0, 1.1], "optB88-vdW": [0.7, 1.61, -2.8, 0.0, 2.0], "RPBE": [0.85, 1.56, -2.3, 0.4, 2.3], "bonds_at_the_saddle": "C–H 1.71 Å", "log10_prefactor": 14.2}, {"step": "(Cp)* + H* → CpH*", "times": "2", "rev-vdW-DF2": [0.85, 1.06, 0.7, 2.8, 4.3], "r²SCAN+rVV10": [0.83, 1.09, 0.3, 2.5, 4.0], "optB88-vdW": [0.85, 1.07, 0.6, 2.7, 4.2], "RPBE": [0.82, 1.0, 1.4, 3.4, 4.8], "bonds_at_the_saddle": "C–H 1.11 Å", "log10_prefactor": 12.1}, {"step": "CpH* → CpH(g)", "times": "2", "rev-vdW-DF2": [1.58, 1.58, 1.6, 4.4, 6.3], "r²SCAN+rVV10": [1.64, 1.64, 1.0, 3.9, 5.9], "optB88-vdW": [1.55, 1.55, 1.9, 4.7, 6.6], "RPBE": [0.37, 0.37, 13.0, 13.1, 13.1], "log10_prefactor": 18.3}, {"step": "CH3* + H* → CH4*", "rev-vdW-DF2": [-0.33, 0.63, 7.4, 8.5, 9.3], "r²SCAN+rVV10": [-0.35, 0.66, 7.1, 8.3, 9.1], "optB88-vdW": [-0.35, 0.63, 7.4, 8.5, 9.4], "RPBE": [0.54, 8.4, 9.3, 10.0], "bonds_at_the_saddle": "C–H 1.75 Å", "log10_prefactor": 14.1}, {"step": "CH4* → CH4(g)", "rev-vdW-DF2": [0.44, 0.44, 9.9, 10.6, 11.0], "r²SCAN+rVV10": [9.2, 10.0, 10.5], "optB88-vdW": [0.46, 0.46, 9.8, 10.4, 10.9], "RPBE": [0.04, 0.04, 13.0, 13.1, 13.1], "log10_prefactor": 14.5}, {"step": "2 C* → C2*", "times": "1/2", "rev-vdW-DF2": [-0.7, 0.98, 2.5, 4.3, 5.5], "r²SCAN+rVV10": [-0.61, 1.2, 0.1, 2.3, 3.9], "optB88-vdW": [-0.44, 1.04, 1.8, 3.7, 5.0], "RPBE": [-0.84, 0.9, 3.3, 5.0, 6.1], "bonds_at_the_saddle": "C–C 2.20 Å", "log10_prefactor": 12.9}, {"step": "Ti* → Ti(s)", "reaction_energy_eV": {"rev-vdW-DF2": -0.28, "r²SCAN+rVV10": -0.21, "optB88-vdW": -0.27, "RPBE": -0.27}}, {"step": "1/2 Ti(s) + Si* → 1/2 TiSi2(s)", "times": "2", "reaction_energy_eV": {"rev-vdW-DF2": -0.21, "r²SCAN+rVV10": -0.22, "optB88-vdW": -0.13, "RPBE": -0.18}}]}, {"dose": "Si3H8", "sum": "2/3 Si3H8(g) + 1/2 C2* → 1/2 C2H4(g) + 5/3 H2(g) + 2 Si*", "steps": [{"step": "Si3H8(g) → Si3H8*", "times": "2/3", "rev-vdW-DF2": [-2.23, 0.0, 4.9, 4.9, 4.8], "r²SCAN+rVV10": [-2.44, 0.0, 4.9, 4.9, 4.8], "optB88-vdW": [-1.89, 0.0, 4.9, 4.9, 4.8], "RPBE": [-0.68, 0.0, 4.9, 4.2, 3.4]}, {"step": "Si3H8* → SiH3SiH2SiH2* + H*", "times": "2/3", "rev-vdW-DF2": [-0.61, 0.12, 13.0, 13.1, 13.1], "r²SCAN+rVV10": [-0.5, 0.28, 11.3, 11.7, 12.0], "optB88-vdW": [-0.65, 0.09, 13.0, 13.1, 13.1], "RPBE": [-0.66, 0.11, 13.0, 13.1, 13.1], "bonds_at_the_saddle": "Si–H 1.93 Å", "log10_prefactor": 14.1}, {"step": "SiH3SiH2SiH2* → SiH2SiH2* + SiH3*", "times": "2/3", "rev-vdW-DF2": [-0.6, 0.52, 7.5, 8.5, 9.1], "r²SCAN+rVV10": [-0.78, 0.61, 6.6, 7.7, 8.5], "optB88-vdW": [-0.6, 0.49, 7.9, 8.8, 9.4], "RPBE": [-0.66, 0.53, 7.4, 8.4, 9.1], "bonds_at_the_saddle": "Si–Si 2.75 Å", "log10_prefactor": 13.1}, {"step": "SiH2SiH2* → 2 SiH2*", "times": "2/3", "rev-vdW-DF2": [-0.94, 0.19, 10.8, 11.1, 11.3], "r²SCAN+rVV10": [-1.1, 0.22, 10.5, 10.9, 11.1], "optB88-vdW": [-0.88, 0.24, 10.2, 10.6, 10.9], "RPBE": [-0.9, 0.26, 10.0, 10.5, 10.8], "bonds_at_the_saddle": "Si–Si 2.76 Å", "log10_prefactor": 12.8}, {"step": "SiH3* → SiH2* + H*", "times": "2/3", "rev-vdW-DF2": [-0.07, 0.37, 9.9, 10.6, 11.0], "r²SCAN+rVV10": [-0.07, 0.4, 9.7, 10.3, 10.8], "optB88-vdW": [-0.06, 0.36, 10.0, 10.7, 11.1], "RPBE": [-0.03, 0.41, 9.5, 10.2, 10.7], "bonds_at_the_saddle": "Si–H 2.75 Å", "log10_prefactor": 13.8}, {"step": "SiH2* → SiH* + H*", "times": "2", "rev-vdW-DF2": [0.02, 0.31, 10.5, 11.0, 11.4], "r²SCAN+rVV10": [0.13, 0.35, 10.1, 10.7, 11.1], "optB88-vdW": [0.03, 0.34, 10.2, 10.7, 11.2], "RPBE": [0.09, 0.32, 10.4, 10.9, 11.3], "bonds_at_the_saddle": "Si–H 2.15 Å", "log10_prefactor": 13.7}, {"step": "SiH* → Si* + H*", "times": "2", "rev-vdW-DF2": [-0.06, 0.19, 11.5, 11.9, 12.1], "r²SCAN+rVV10": [-0.04, 0.22, 11.2, 11.6, 11.8], "optB88-vdW": [-0.04, 0.22, 11.2, 11.6, 11.8], "RPBE": [-0.04, 0.19, 11.6, 11.9, 12.1], "bonds_at_the_saddle": "Si–H 1.98 Å", "log10_prefactor": 13.5}, {"step": "C2* + H* → CHC*", "times": "1/2", "rev-vdW-DF2": [-0.15, 0.78, 5.1, 6.6, 7.6], "r²SCAN+rVV10": [-0.16, 0.83, 4.6, 6.1, 7.2], "optB88-vdW": [-0.17, 0.81, 4.7, 6.2, 7.3], "RPBE": [-0.21, 0.79, 5.0, 6.5, 7.5], "bonds_at_the_saddle": "C–H 1.62 Å", "log10_prefactor": 13.4}, {"step": "CHC* + H* → CH2C*", "times": "1/2", "rev-vdW-DF2": [-0.49, 0.59, 6.8, 7.9, 8.7], "r²SCAN+rVV10": [-0.53, 0.59, 6.7, 7.9, 8.7], "optB88-vdW": [-0.55, 0.59, 6.8, 7.9, 8.7], "RPBE": [-0.68, 0.53, 7.4, 8.5, 9.2], "bonds_at_the_saddle": "C–H 1.72 Å", "log10_prefactor": 13.1}, {"step": "CH2C* + H* → CH2CH*", "times": "1/2", "rev-vdW-DF2": [-0.22, 0.53, 8.0, 8.9, 9.6], "r²SCAN+rVV10": [-0.28, 0.55, 7.8, 8.8, 9.5], "optB88-vdW": [-0.22, 0.58, 7.5, 8.5, 9.3], "RPBE": [-0.25, 0.54, 7.9, 8.9, 9.5], "bonds_at_the_saddle": "C–H 1.68 Å", "log10_prefactor": 13.6}, {"step": "CH2CH* + H* → C2H4*", "times": "1/2", "rev-vdW-DF2": [0.0, 0.85, 3.7, 5.3, 6.5], "r²SCAN+rVV10": [-0.04, 0.91, 3.1, 4.8, 6.1], "optB88-vdW": [-0.01, 0.86, 3.6, 5.3, 6.4], "RPBE": [-0.16, 0.77, 4.5, 6.0, 7.0], "bonds_at_the_saddle": "C–H 1.52 Å", "log10_prefactor": 12.8}, {"step": "C2H4* → C2H4(g)", "times": "1/2", "rev-vdW-DF2": [1.35, 1.35, 3.5, 5.9, 7.6], "r²SCAN+rVV10": [1.51, 1.51, 1.8, 4.5, 6.4], "optB88-vdW": [1.31, 1.31, 4.0, 6.3, 7.9], "RPBE": [0.65, 0.65, 11.0, 12.1, 12.8], "log10_prefactor": 17.8}, {"step": "2 H* → H2*", "times": "5/3", "rev-vdW-DF2": [0.09, 0.53, 7.7, 8.7, 9.4], "r²SCAN+rVV10": [0.08, 8.0, 8.9, 9.5], "optB88-vdW": [0.07, 0.58, 7.2, 8.2, 9.0], "RPBE": [0.02, 0.5, 8.0, 8.9, 9.6], "bonds_at_the_saddle": "H–H 1.12 Å", "log10_prefactor": 13.3}, {"step": "H2* → H2(g)", "times": "5/3", "rev-vdW-DF2": [0.39, 0.39, 10.4, 10.9, 11.3], "r²SCAN+rVV10": [0.43, 0.43, 9.9, 10.5, 11.0], "optB88-vdW": [0.38, 0.38, 10.4, 11.0, 11.3], "RPBE": [0.17, 0.17, 12.7, 12.8, 12.9], "log10_prefactor": 14.3}]}]}, "competing_reactions": {"fastest_steps_of_each_reactant_and_ligand": {"Ti(CH3)2Cp2*": [{"step": "Ti(CH3)2Cp2* → Ti(CH3)Cp2* + CH3*", "values": "as above"}, {"step": "Ti(CH3)2Cp2* + H* → Ti(CH3)2(Cp)* + CpH*", "note": "Its top isn't a converged saddle, but is held where a learned potential's was.", "rev-vdW-DF2": [-1.42, 6.8, 7.7, 8.3], "r²SCAN+rVV10": [-1.38, 0.47, 7.1, 8.0, 8.6], "optB88-vdW": [-1.24, 6.7, 7.6, 8.3], "RPBE": [-0.69, 6.7, 7.6, 8.3], "log10_prefactor": 12.1}, {"step": "Ti(CH3)2Cp2* → Ti(CH2)(CH3)Cp2* + H*", "rev-vdW-DF2": [-0.13, 0.77, 5.5, 6.7, 7.5], "r²SCAN+rVV10": [0.02, 0.83, 4.9, 6.2, 7.1], "optB88-vdW": [0.08, 0.81, 5.1, 6.4, 7.3], "RPBE": [1.11, 1.11, 1.7, 3.3, 4.5], "bonds_at_the_saddle": "C–H 1.80 Å", "log10_prefactor": 13.5}, {"step": "Ti(CH3)2Cp2* → Ti(CH3)2Cp2(g)", "rev-vdW-DF2": [1.87, 1.87, -1.4, 2.0, 4.3], "r²SCAN+rVV10": [1.99, 1.99, -2.7, 0.9, 3.4], "optB88-vdW": [1.94, 1.94, -2.2, 1.3, 3.7], "RPBE": [0.45, 0.45, 13.0, 13.1, 13.1], "log10_prefactor": 18.4}], "Si3H8*": [{"step": "Si3H8* → SiH3SiH2SiH2* + H*", "values": "as above"}, {"step": "Si3H8* → SiH3SiHSiH3* + H*, with no saddle by assumption", "note": "Many starts of Si3H8* fell apart as they relaxed on the learned potential PET-MAD, so the simulation lets it split and rejoin with no saddle, beside any path that has one. DFT didn't test that.", "reaction_energy_eV": {"rev-vdW-DF2": -0.62, "r²SCAN+rVV10": -0.6, "optB88-vdW": -0.65, "RPBE": -0.61}}, {"step": "Si3H8* → SiH3SiHSiH3* + H*", "rev-vdW-DF2": [-0.62, 0.12, 12.1, 12.3, 12.5], "r²SCAN+rVV10": [-0.6, 0.14, 11.9, 12.1, 12.3], "optB88-vdW": [-0.65, 0.11, 12.2, 12.4, 12.6], "RPBE": [-0.61, 0.12, 12.1, 12.3, 12.5], "bonds_at_the_saddle": "Si–H 2.16 Å", "log10_prefactor": 13.4}, {"step": "Si3H8* → Si3H8(g)", "rev-vdW-DF2": [2.23, 2.23, -4.1, 0.1, 3.0], "r²SCAN+rVV10": [2.44, 2.44, -6.4, -1.8, 1.4], "optB88-vdW": [1.89, 1.89, -0.5, 3.1, 5.5], "RPBE": [0.68, 0.68, 12.4, 13.1, 13.1], "log10_prefactor": 19.7}], "CH3*": [{"step": "CH3* → CH2* + H*", "values": "as above"}, {"step": "CH3* → CH3(g)", "rev-vdW-DF2": [2.33, 2.33, -7.0, -2.9, -0.1], "r²SCAN+rVV10": [2.25, 2.25, -6.2, -2.2, 0.5], "optB88-vdW": [2.3, 2.3, -6.7, -2.7, 0.2], "RPBE": [1.8, 1.8, -1.4, 1.7, 3.9], "log10_prefactor": 17.5}], "(Cp)*": [{"step": "(Cp)* → cyclo[CCHCHCHCH]* + H*", "rev-vdW-DF2": [0.13, 1.44, -1.1, 1.3, 2.9], "r²SCAN+rVV10": [0.13, 1.53, -2.1, 0.5, 2.3], "optB88-vdW": [0.15, 1.53, -2.1, 0.5, 2.3], "RPBE": [0.32, 1.64, -3.3, -0.5, 1.4], "bonds_at_the_saddle": "C–H 1.67 Å", "log10_prefactor": 13.9}]}, "the_precursor_alone": {"about": "One dose and purge of the precursor on the clean face at 400 °C, in rev-vdW-DF2's simulation.", "gases_given_off_less_taken_up_per_nm2": {"H2(g)": 7.7, "Ti(CH3)2Cp2(g)": -1.3, "CH4(g)": 0.016}, "left_on_each_nm2": {"Si*": 3.4, "C2*": 3.0, "cyclo[CCCHCHCH]*": 1.3, "CCHC*": 0.52, "CCHCHC*": 0.26, "Ti(cyclo[CCHCHCHCH])*": 0.064}, "one_of_its_routes": "TiSi2(s) + Ti(CH3)2Cp2(g) → 2 TiSi(s) + 2 cyclo[CCCHCHCH]* + 5 H2(g) + C2*", "steps": [{"step": "Ti(CH3)2Cp2(g) → Ti(CH3)2Cp2*", "values": "as above"}, {"step": "Ti(CH3)2Cp2* → Ti(CH3)Cp2* + CH3*", "values": "as above"}, {"step": "Ti(CH3)Cp2* → Ti(CH3)(Cp)* + (Cp)*", "values": "as above"}, {"step": "Ti(CH3)(Cp)* → Ti(Cp)* + CH3*", "values": "as above"}, {"step": "CH3* → CH2* + H*", "times": "2", "values": "as above"}, {"step": "CH2* → CH* + H*", "times": "2", "values": "as above"}, {"step": "CH* → C* + H*", "times": "2", "values": "as above"}, {"step": "2 C* → C2*", "values": "as above"}, {"step": "Ti(Cp)* → Ti(cyclo[CCHCHCHCH])* + H*", "rev-vdW-DF2": [0.33, 0.92, 4.3, 5.8, 6.8], "r²SCAN+rVV10": [1.05, 2.9, 4.7, 5.9], "optB88-vdW": [0.41, 0.97, 3.8, 5.4, 6.5], "RPBE": [0.66, 1.04, 3.1, 4.8, 6.0], "bonds_at_the_saddle": "C–H 1.71 Å", "log10_prefactor": 13.9}, {"step": "Ti(cyclo[CCHCHCHCH])* → Ti* + cyclo[CCHCHCHCH]*", "note": "Its top is the highest of several saddles.", "rev-vdW-DF2": [0.44, 1.86, -6.2, -2.8, -0.4], "r²SCAN+rVV10": [0.49, 1.84, -6.0, -2.6, -0.2], "optB88-vdW": [0.42, 1.77, -5.2, -2.0, 0.3], "RPBE": [0.55, 1.83, -5.9, -2.5, -0.1], "bonds_at_the_saddle": "Ti–C 3.77 Å", "log10_prefactor": 13.6}, {"step": "Ti* → Ti(s)", "values": "as above"}, {"step": "Ti(Cp)* + (Cp)* → TiCp2*", "rev-vdW-DF2": [0.14, 0.88, 2.7, 4.3, 5.4], "r²SCAN+rVV10": [0.23, 1.07, 0.6, 2.6, 4.0], "optB88-vdW": [0.17, 0.86, 2.8, 4.5, 5.6], "RPBE": [0.41, 1.01, 1.3, 3.2, 4.5], "bonds_at_the_saddle": "Ti–C 3.44 Å", "log10_prefactor": 12.1}, {"step": "TiCp2* → Ti(cyclo[CCHCHCHCH])(Cp)* + H*", "rev-vdW-DF2": [0.03, 0.88, 4.8, 6.2, 7.2], "r²SCAN+rVV10": [0.04, 0.93, 4.3, 5.8, 6.8], "optB88-vdW": [0.02, 0.93, 4.3, 5.8, 6.8], "RPBE": [0.04, 0.94, 4.1, 5.6, 6.7], "bonds_at_the_saddle": "C–H 1.61 Å", "log10_prefactor": 13.9}, {"step": "Ti(cyclo[CCHCHCHCH])(Cp)* → Ti(Cp)* + cyclo[CCHCHCHCH]*", "rev-vdW-DF2": [-0.05, 0.58, 6.6, 7.7, 8.5], "r²SCAN+rVV10": [-0.15, 0.6, 6.4, 7.5, 8.3], "optB88-vdW": [-0.04, 0.63, 6.1, 7.3, 8.1], "RPBE": [-0.14, 0.48, 7.7, 8.6, 9.2], "bonds_at_the_saddle": "Ti–C 3.05 Å", "log10_prefactor": 12.8}, {"step": "cyclo[CCHCHCHCH]* → cyclo[CCCHCHCH]* + H*", "times": "2", "rev-vdW-DF2": [0.05, 0.95, 4.8, 6.3, 7.3], "r²SCAN+rVV10": [0.01, 0.94, 4.9, 6.4, 7.4], "optB88-vdW": [0.09, 1.03, 3.9, 5.5, 6.7], "RPBE": [0.23, 1.13, 2.9, 4.7, 6.0], "bonds_at_the_saddle": "C–H 1.44 Å", "log10_prefactor": 14.6}, {"step": "2 H* → H2*", "times": "5", "values": "as above"}, {"step": "H2* → H2(g)", "times": "5", "values": "as above"}, {"step": "TiSi2(s) → TiSi(s) + Si*", "times": "2", "reaction_energy_eV": {"r²SCAN+rVV10": -0.6, "optB88-vdW": -0.61, "RPBE": -0.53}}, {"step": "1/2 Ti(s) + Si* → 1/2 TiSi2(s)", "times": "2", "values": "as above"}]}, "by_thermodynamics": {"about": "Each reactant's most favourable overall reaction by itself or with the film, whatever its rate, among the calculated solids and this network's gases, by rev-vdW-DF2's free energy at 300 °C.", "Ti(CH3)2Cp2": {"reaction": "11/3 TiSi2(s) + Ti(CH3)2Cp2(g) → 22/3 SiC(s) + 14/3 TiC(s) + 8 H2(g)", "electronic energy, and free energy at 200, 300 and 400 °C with each gas at 1 bar, in eV": {"rev-vdW-DF2": [-6.19, -11.1, -11.76, -12.43], "r²SCAN+rVV10": [-6.89, -11.8, -12.46, -13.13], "optB88-vdW": [-7.34, -12.25, -12.91, -13.58], "RPBE": [-2.27, -7.18, -7.84, -8.51]}, "agreement": "The functionals agree on the sign at 300 °C, where they differ by up to 5.07 eV, or 45% of its mean size."}, "Si3H8": {"reaction": "Si3H8(g) → 3 Si(s) + 4 H2(g)", "electronic energy, and free energy at 200, 300 and 400 °C with each gas at 1 bar, in eV": {"rev-vdW-DF2": [-0.87, -2.29, -2.55, -2.82], "r²SCAN+rVV10": [-0.72, -2.15, -2.41, -2.68], "optB88-vdW": [-0.78, -2.2, -2.47, -2.74], "RPBE": [-0.21, -1.63, -1.89, -2.16]}, "agreement": "The functionals agree on the sign at 300 °C, where they differ by up to 0.66 eV, or 28% of its mean size."}}, "decomposition_in_the_gas": {"method": "Single points in Gaussian bases in our DFT code, on PBE0-D3(BJ) structures, for the single steps that a search with the learned potential OrbMol-v2 found likeliest. Saddles have transition-state theory's rates, and bonds that break without one a ceiling, from rejoining at every collision. The rates are for 10 Pa of the vapour in 100 Pa of N2, and are forward ones alone, so less is lost where the products rejoin. Surfaces, chains and routes of several steps aren't counted, and can be far faster. Against 5 measured rates of silanes' and aluminium alkyls' eliminations at high pressure, the rates were off by a mean factor of 18.1 in ωB97M-V, 19.8 in PBE0-D3(BJ) and 86.0 in r²SCAN-D4. As free-energy barriers, in ωB97M-V, 8 differences between them of over 0.2 eV (0.68 on average) were 29% off, and 100% had the right sign. So ωB97M-V missed our pass mark (tenfold, with differences under 50% off and 85% right in sign). No transition metal's rate was checked, nor the slowing at low pressure. These rates aren't in the simulation.", "Ti(CH3)2Cp2": {"fastest_at_400_°C": "Ti(CH3)2Cp2 → Ti(CH3)Cp2 + CH3", "log10 of a ceiling on the calculated channels' forward rate per second at 200, 300 and 400 °C": {"ωB97M-V": [1.0, 4.1, 6.0], "PBE0-D3(BJ)": [1.0, 4.1, 6.0], "r²SCAN-D4": [0.5, 3.6, 5.8], "ωB97M(2)": [-0.6, 2.1, 4.5], "CCSD(T)": [-0.4, 2.2, 4.4]}}, "Si3H8": {"fastest_at_400_°C": "Si3H8 → SiH3SiH + SiH4", "log10 of a ceiling on the calculated channels' forward rate per second at 200, 300 and 400 °C": {"ωB97M-V": [-6.4, -2.3, 0.6], "PBE0-D3(BJ)": [-8.8, -4.2, -1.2], "r²SCAN-D4": [-8.9, -4.2, -1.1], "ωB97M(2)": [-6.9, -2.7, 0.2], "CCSD(T)": [-7.0, -2.7, 0.2]}}}}, "simulated_growth": {"about": "Simulated every 25 °C. Growth is the metal's atoms a nm² in the last cycle, and counts from 0.15. It's unlimited, as in chemical vapour deposition, if it's over 30 or if a dose of the precursor by itself still deposits over a quarter as much after 200 to 1,900 s of it, on the shared steps, which lack any traps or routes that this cycle's add. That deposit may then still be changing, by tenfold or more. What one reactant deposits otherwise is named at about that share, and etching is a net loss of the metal. Such rates assume an endless supply of gas. Self-limited growth needn't be saturated, since the cycle may clear the residues that stop a reactant by itself. A window is where growth is self-limited, the metal's share of the deposit is within 9 at.% of the film's, the precursor doesn't go on depositing with its residues, and no foreign solid is named. One is named only if it's favoured at the end of every dose (in unlimited growth, of the precursor's), among the elements and the incomplete set of compounds, nearly all binary, that were calculated. The face also has to hold over one atom a nm² of each of its foreign elements, even if only in whole ligands, so a solid may be favoured within a window too. Of several, the one that gains most for each of its atoms is named, though another may be more stable. All four functionals put every checked deposition from a halide, a carbonyl or RuO4 too far uphill, by about half of its enthalpy's mean size, so a lack of growth, or etching, may be false even where they agree.", "doubt": "The precursor's carbon has no sink in the model's main runs, so any that stays shuts the face, and limits the growth by assumption. A lack of deposition by the precursor alone, or a window's upper end, is therefore no sign that it's stable. In the other limit, if its carbon can also become graphite with no barrier, which may be too easy, the precursor alone first goes on depositing at 375 °C in rev-vdW-DF2. Only bare C atoms and chains become graphite, so any other fragments can jam the face, and delay that by over 100 K. Near or below the simulated amounts of Si*, DFT's layers rebuild the face or react, so their saturation is unsure, and a real face may go on reacting.", "rev-vdW-DF2": {"outcomes": {"50 to 100 °C": "no growth of TiSi2, with solid SiC favoured", "125 to 375 °C": "no growth of TiSi2, with solid C favoured", "400 to 650 °C": "no growth of TiSi2, with solid SiC favoured"}, "°C": [100, 150, 200, 250, 300, 350, 400], "Ti in a cycle": [0, 0, 0, 0, 0, 0, 0], "Si in a cycle": [0, 0, 0, 0, 0, 0, 0], "Ti from the precursor alone, with no sink for its carbon": [0, 0, 0, 0, 0.013, 0, 0], "Ti from the precursor alone, if its residues can form solids, and its carbon graphite, with no barrier": [0, 0, 0, 0, 0.013, 0.057, 0.48], "still_changing_in_the_last_cycle": "300 °C", "C left in broken ligands by its first dose": [12, 19, 20, 18, 18, 17, 16], "at_400_°C_where_the_cycles_give_no_growth": {"left_on_each_nm2": {"Si*": 15, "C2*": 7.8}, "most_limiting_step": "The face is still slowly filling with C, of which the doses remove less than they bring."}}, "r²SCAN+rVV10": {"outcomes": {"50 to 75 °C": "no growth of TiSi2, with solid SiC favoured", "100 to 300 °C": "no growth of TiSi2, with solid C favoured", "325 to 350 °C": "no growth of TiSi2, with solid SiC favoured", "375 to 425 °C": "no growth of TiSi2, with solid C favoured", "450 to 650 °C": "no growth of TiSi2, with solid SiC favoured"}, "°C": [100, 150, 200, 250, 300, 350, 400], "Ti in a cycle": [0, 0, 0, 0, 0, 0, 0], "Si in a cycle": [0, 0, 0, 0.0059, 0, 0, 0], "Ti from the precursor alone, with no sink for its carbon": [0, 0, 0, 0, 0.022, 0, 0], "Ti from the precursor alone, if its residues can form solids, and its carbon graphite, with no barrier": [0, 0, 0, 0, 0.021, 0, 0.16], "still_changing_in_the_last_cycle": "275 to 300 °C", "C left in broken ligands by its first dose": [14, 16, 20, 22, 25, 20, 18], "at_400_°C_where_the_cycles_give_no_growth": {"left_on_each_nm2": {"Si*": 14, "C2*": 7.1, "cyclo[CCCHCHCH]*": 0.48, "CCHCHC*": 0.21}}}, "optB88-vdW": {"outcomes": {"50 °C": "no growth of TiSi2, with solid SiC favoured", "75 to 425 °C": "no growth of TiSi2, with solid C favoured", "450 to 650 °C": "no growth of TiSi2, with solid SiC favoured"}, "°C": [100, 150, 200, 250, 300, 350, 400], "Ti in a cycle": [0, 0, 0, 0.0076, 0, 0, 0], "Si in a cycle": [0, 0, 0, 0.015, 0, 0, 0], "Ti from the precursor alone, with no sink for its carbon": [0, 0, 0, 0, 0.017, 0, 0], "Ti from the precursor alone, if its residues can form solids, and its carbon graphite, with no barrier": [0, 0, 0, 0, 0.018, 0.19, 0.94], "still_changing_in_the_last_cycle": "275 °C", "C left in broken ligands by its first dose": [14, 19, 20, 21, 20, 19, 18], "at_400_°C_where_the_cycles_give_no_growth": {"left_on_each_nm2": {"Si*": 14, "C2*": 7.5, "CCHCHC*": 0.45}}}, "RPBE": {"outcomes": {"50 to 75 °C": "no growth of TiSi2, with solid SiC favoured", "100 to 375 °C": "no growth of TiSi2, with solid C favoured", "400 °C": "no growth of TiSi2, with solid SiC favoured", "425 °C": "no growth of TiSi2, with solid C favoured", "450 to 650 °C": "no growth of TiSi2, with solid SiC favoured"}, "°C": [100, 150, 200, 250, 300, 350, 400], "Ti in a cycle": [0, 0, 0, 0, 0, 0, 0], "Si in a cycle": [0, 0, 0, 0, 0, 0, 0], "Ti from the precursor alone, with no sink for its carbon": [0, 0, 0, 0, 0.01, 0, 0], "Ti from the precursor alone, if its residues can form solids, and its carbon graphite, with no barrier": [0, 0, 0, 0, 0.012, 0, 0], "C left in broken ligands by its first dose": [4.7, 9.8, 8.1, 9.2, 9.8, 9.8, 9.1], "at_400_°C_where_the_cycles_give_no_growth": {"left_on_each_nm2": {"Si*": 14, "C2*": 3.3, "cyclo[CCCHCHCH]*": 0.45}}}, "rev-vdW-DF2, if every adsorbate crowds every other": {"50 to 125 °C": "no growth of TiSi2, with solid SiC favoured", "150 to 175 °C": "no growth of TiSi2, with solid C favoured", "200 to 300 °C": "no growth of TiSi2, with solid SiC favoured", "325 to 400 °C": "no growth of TiSi2, with solid C favoured", "425 to 450 °C": "no growth of TiSi2", "475 to 650 °C": "no growth of TiSi2, with solid C favoured"}}, "one_simulated_cycle": {"about": "Cycle 100 of rev-vdW-DF2's simulation at 400 °C, on each nm². Only the largest amounts are given.", "doses": [{"dose": "Ti(CH3)2Cp2", "gases_given_off_less_taken_up": {}, "left_after_its_purge": {"Si*": 15, "C2*": 7.8}, "change_in_solids": {}}, {"dose": "Si3H8", "gases_given_off_less_taken_up": {}, "left_after_its_purge": {"Si*": 15, "C2*": 7.8}, "change_in_solids": {}}]}, "simulated_window_up_to_400_°C": {"rev-vdW-DF2": "none", "r²SCAN+rVV10": "none", "optB88-vdW": "none", "RPBE": "none", "agreement": "No functional has one.", "rev-vdW-DF2, if every adsorbate crowds every other": "none"}}